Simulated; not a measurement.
{"formula": "Sc2Se3", "space_group": "Fddd", "property": "point defect", "of": {"defect": "Al on Sc's site", "site": ["Sc", "16g", 0.125, 0.125, 0.042]}, "method": {"name": "r²SCAN supercell at one k-point, searched from several starting structures in PBEsol, corrected for its size, and set against HSE06's band edges", "program": "VASP 6.6.1, with our DFT code for the band edges and the permittivity, and pydefect 0.10.1 for the correction", "known_error": "This sort of defect wasn't checked systematically, but donors' levels deeper than 0.1 eV were 0.4 eV from measured ones on average, and anion vacancies' 0.6 eV; formation energies were 0.5 eV off for Schottky and Frenkel pairs, nearly all in halides, and a like calculation of neutral oxygen vacancies was 0.8 eV off."}, "notes": ["An electron that might trap itself beside it wasn't sought. Only the nearest neighbours are listed, so longer bonds may be left out."], "values": {"host_band_gap_eV": 1.46, "stable_charges": [0], "transition_levels": [], "formation_energy_with_fermi_level_at_valence_band_top_eV": {"0": 0.54}, "formation_energy_with_fermi_level_in_mid_gap_eV": 0.54, "growth_for_these_energies": {"favours_the_defect": "most", "chemical_potentials_from_elements_at_0_K_eV": {"Al": -2.6, "Sc": -4.92}, "in_equilibrium_with": ["solid ScAlSe₃ (structure by analogy)"]}}, "structure": {"origin_choice": 2, "cell": {"a": 7.724, "b": 10.88, "c": 23.077}, "sites": [["Sc", "16g", 0.125, 0.125, 0.042], ["Sc", "16g", 0.125, 0.125, 0.3762], ["Se", "16e", 0.3704, 0.125, 0.125], ["Se", "32h", 0.1198, 0.3722, 0.2066]], "relaxed_in": "r²SCAN", "starting_structure": "a calculated one from the Materials Project"}, "ground_state": {"method": "r²SCAN", "program": "our DFT code", "energy_above_hull_meV_per_atom": 0, "magnetic_order": "none"}, "notes_on_the_results": {"notes": ["Charges from +2 to −2 were calculated, in a supercell of 60 atoms whose images lie 10.9 Å apart. There, at one mean-value k-point, away from Γ, VASP relaxed 14 defect structures with PBEsol, and then, with r²SCAN, the best at each charge that the defect held. A relaxation stops, often at its first step in the second functional, once it is predicted to gain under 4 meV more in the first or 8 meV in the second, and that gain is counted. One that runs out of steps may have up to 50 meV left. The size correction (after Kumagai and Oba) uses a static permittivity of 21 to 22 by axis. Of two sites it is on the one that is lowest at a charge of 0, by 0.17 eV in PBEsol. Its other charges were started only there, and on another site its levels may differ.", "Aligned by the mean electrostatic potential, HSE06's valence-band top lies 0.20 eV below r²SCAN's, and its conduction-band bottom 0.27 eV above r²SCAN's, whose gap is 0.99 eV with the supercell's settings. Unless it is said below, a deep level stays put while those edges move, so its depth changes by that edge's shift.", "The defect is neutral at every Fermi level, with no level in the gap.", "At a charge of 0, it has 6 Se at 2.52 to 2.78 Å, where Sc had 6 Se at 2.69 to 2.73 Å.", "The remaining notes are on the crystal's structure and ground state.", "At its size, the gap in r²SCAN is typically 20 to 40% too narrow, by our tests, and can be under half the real one."]}, "run_times": {"this_property": ["Our DFT code, r²SCAN single point (20 atoms, 25 k-points): 17 s on 4 vCPUs (Intel Xeon Platinum 8488C).", "Our DFT code, HSE06 single point (20 atoms, 32 k-points): 48 min on 32 vCPUs (AMD EPYC).", "Our DFT code, r²SCAN single point with band energies (20 atoms, 63 k-points, bands at 4 k-points): 27 s on 4 vCPUs (AMD EPYC).", "Our DFT code, r²SCAN DFPT Γ-point phonons, permittivity and Born charges with their ground state (20 atoms, 48 k-points, further k-points of its own for the field's response): 8 s on one H100 GPU.", "pydefect, finite-size charge corrections, 14 runs: 3 to 6 s each on 4 vCPUs (AMD EPYC), summing to 46 s.", "Its runs, timed or not, include those on the perfect crystal, and any on an element, but not those behind its hull of competing phases."]}}